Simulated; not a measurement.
{"fragment": "Al(CH3CH(CH3)O)(C2H5)", "formula": "AlC5H12O", "face": "γ-TiAl(110)", "about": "Part of a network of reactions for the thermal atomic layer deposition of TiAl on itself. The slab was cut from the crystal at rev-vdW-DF2's lattice (a = 2.808, c = 4.064 Å), and is 8.4 Å thick, with its lowest 57% of atoms held and Al outermost. Its indices are those of the usual four-atom cell, whose a is √2 times that one. In rev-vdW-DF2 it had the lowest surface energy, by only 1 to 3%, of 8 endings of 5 low-index faces that aren't polar, each in its smallest cell, at chemical potentials midway between those of the film's equilibria with its two neighbouring solids. In rev-vdW-DF2's tests of this slab with Cl, CO and an adatom, a finer k-mesh than the energies' moved an energy of adsorption by up to 0.02 eV (1.3%), a wider cell (where the site was the same) by 0.02 eV (1.4%), and more held layers by 0.09 eV (6.0%), where the percentages are of those energies' mean size. The film is taken to be this form of the crystal, though it may grow in another, or be amorphous. The clean slab has no moment in rev-vdW-DF2, but r²SCAN+rVV10 has a magnetic state that is 5 meV an atom lower, which isn't used.", "method": "Plane-wave PAW DFT. rev-vdW-DF2 made the structures and vibrations, from starts that learned potentials proposed, and r²SCAN+rVV10, optB88-vdW and RPBE are single points on those structures. optB88-vdW is close kin to rev-vdW-DF2, so their agreement shows little, and RPBE has no dispersion, so it binds large fragments too weakly. A star marks what is adsorbed. Each fragment is alone in its cell on a clean face, where a film that grows is crowded and rough. Energies are electronic, with no zero-point energy unless they say so. The slab is Al48Ti36, with its lowest 48 atoms held, in a cell of 1.37 nm² by 25 Å, with a dipole correction. Its k-mesh is 2×2 shifted for structures and 3×3 for energies, which are extrapolated from a Gaussian smearing of 0.2 eV. Each energy had a search for lower electronic states. rev-vdW-DF2's also tested for a magnet, and the other methods have spin only where it found one. Free molecules and solids were relaxed in rev-vdW-DF2 too, in cells and meshes of their own, and each method has one cutoff for them and the slab. Atoms count as bonded within 1.22 times the sum of their covalent radii plus 0.1 Å, and hollows of different stacking aren't told apart. Wavenumbers are with the slab held still, so by the reduced mass the stretch of a bond to one of its atoms is too low, by up to about half where that atom is much the lighter.", "search": "The learned potential PET-MAD relaxed 112 starts, which were made by docking it at random sites. It then tried 96 changes to the lowest. Another learned potential relaxed 144 more starts. DFT relaxed 4 of the proposed structures.", "known_errors": ["Against 9 binding energies of H, O and small molecules on Ru, Rh and Ir, derived from measurements, the mean absolute error was 0.33 eV (29% of the mean size) in rev-vdW-DF2, 0.49 (43%) in r²SCAN+rVV10, 0.33 (29%) in optB88-vdW and 0.29 (25%) in RPBE. In rev-vdW-DF2, all of them were too strong. RPBE's error is mostly that of NH₃ and two alkanes, which it binds too weakly or not at all. In rev-vdW-DF2, 7 differences between them of over 0.2 eV (0.61 on average) were 25% off, and 100% had the right sign. So rev-vdW-DF2 missed our pass mark (0.2 eV and 25%, with differences under 50% off and 85% right in sign). Trends between faces are barely tested. No measured case had a halogen, a precursor or a large ligand, or was on Mo or a compound.", "In all 26 whole reactions that were checked against tabulated enthalpies (of metal halides, carbonyls and RuO₄), all four methods put the way from the gaseous precursor to the film too far uphill, by a mean 1.6 to 1.9 eV a molecule (47% to 57% of the mean size). Their spread doesn't show this error, and how it's shared among the steps is unknown.", "A random 75 early fragments were searched again, about three times as hard and from another seed. In rev-vdW-DF2 that found a state over 0.1 eV lower (3% of a mean formation energy) in 6 of them, by at most 0.8 eV. The larger ones among them had had about 50 to 65 starts on PET-MAD, where later ones have 112."], "first_starts_that_became_something_else_on_PET-MAD": {"Al(CH3CH(CH3)O)* + C2H5*": 1}, "formation_energy_eV": {"reaction": "Al(solid) + 5 CH4(g) + H2O(g) → Al(CH3CH(CH3)O)(C2H5)* + 5 H2(g)", "rev-vdW-DF2": 0.86, "r²SCAN+rVV10": 1.11, "optB88-vdW": 0.59, "RPBE": 2.59, "range": "2.00 eV, 155% of their mean size (0.52 eV without RPBE)", "signs": "agree"}, "in_rev-vdW-DF2": {"bonded": "Al to 4 Al and 1 Ti; O to 1 Al", "bonds_to_the_slab_Å": {"Al1–Ti(s)": [2.69], "Al1–Al(s)": [2.79, 2.88, 2.91, 3.0], "O19–Al(s)": [1.89]}, "own_bonds_Å": {"Al1–C2": 1.99, "C2–C5": 1.54, "C9–C13": 1.52, "C13–C15": 1.52, "Al1–O19": 1.88, "C13–O19": 1.46}, "bader_charge_e": -0.51, "bader_charges_e": {"Al1": 1.19, "C2": -0.65, "C5": 0.03, "C9": 0.02, "C13": 0.46, "C15": 0.02, "O19": -1.47}, "work_function_eV": {"clean": 4.29, "with_it": 3.85}, "d_band_centre_of_the_bonded_atoms_when_clean_eV": 1.13, "largest_move_of_a_slab_atom_Å": 0.22, "poses_and_their_eV_above_it_on_the_structures_mesh": [["Al to 4 Al and 1 Ti; O to 1 Al", 0.0], ["Al to 4 Al and 1 Ti; O to 1 Al", 0.02]], "structure_Å": "Al1 0.00 0.00 1.40; C2 0.68 -0.79 3.10; H3 0.77 0.00 3.86; H4 1.71 -1.18 2.96; C5 -0.23 -1.93 3.60; H6 0.12 -2.35 4.56; H7 -1.27 -1.60 3.76; H8 -0.26 -2.76 2.88; C9 -0.99 2.87 3.52; H10 0.09 2.68 3.40; H11 -1.27 3.67 2.82; H12 -1.18 3.22 4.54; C13 -1.79 1.61 3.24; H14 -1.49 0.82 3.96; C15 -3.29 1.82 3.33; H16 -3.57 2.14 4.34; H17 -3.62 2.59 2.62; H18 -3.83 0.89 3.10; O19 -1.45 1.08 1.92; Ti(s) 0.04 -0.05 -1.28; Al(s) 2.20 -1.45 -0.04; Al(s) -2.01 -1.47 -0.04; Al(s) 2.17 1.34 0.00; Al(s) -2.08 1.39 0.17"}, "run_times": ["a search for a fragment's poses with the learned potential PET-MAD (103 atoms): 920 s on 16 vCPUs (AMD EPYC).", "relaxations with a learned potential, and not DFT (103 atoms): 33 s on one shared H100.", "rev-vdW-DF2 relaxation of a slab, 5 runs (84 to 103 atoms): 24 to 217 s each on 16 vCPUs (AMD EPYC, Intel Xeon).", "rev-vdW-DF2 single point on a slab, with a search for lower electronic states, 3 runs (84 to 103 atoms): 22 to 274 s each on 16 vCPUs (AMD EPYC).", "r²SCAN+rVV10 single point on a slab, with a search for lower electronic states, 2 runs (84 to 103 atoms): 85 to 215 s each on 16 vCPUs (AMD EPYC, Intel Xeon).", "optB88-vdW single point on a slab, with a search for lower electronic states, 2 runs (84 to 103 atoms): 35 to 275 s each on 16 vCPUs (AMD EPYC, Intel Xeon).", "RPBE single point on a slab, with a search for lower electronic states, 2 runs (84 to 103 atoms): 26 to 35 s each on 16 vCPUs (AMD EPYC).", "rev-vdW-DF2 force constants of an adsorbate by finite differences in the DFT code, 4 runs (103 atoms): 645 to 1,817 s each on 16 vCPUs (Intel Xeon)."]}